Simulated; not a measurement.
{"step": "Ir(cyclo[C(CHCH3)CHCHCHCH])* → Ir* + cyclo[C(CHCH3)CHCHCHCH]*", "face": "Ir(111)", "about": "Part of a network of reactions for the thermal atomic layer deposition of Ir on itself. The slab was cut from the crystal at rev-vdW-DF2's lattice (a = 3.859 Å), and is 11.1 Å thick, with its lowest 67% of atoms held. In rev-vdW-DF2's tests of this slab with Cl, CO and an adatom, a finer k-mesh than the energies' moved an energy of adsorption by up to 0.02 eV (1.0%), a wider cell (where the site was the same) by 0.05 eV (2.3%), and more held layers by 0.06 eV (2.9%), where the percentages are of those energies' mean size.", "method": "Plane-wave PAW DFT in our DFT code. rev-vdW-DF2 made the structures and vibrations, from starts that learned potentials proposed, and r²SCAN+rVV10, optB88-vdW and RPBE are single points on those structures. optB88-vdW is close kin to rev-vdW-DF2, so their agreement shows little, and RPBE has no dispersion, so it binds large fragments too weakly. A star marks what is adsorbed. Each fragment is alone in its cell on a clean face, where a film that grows is crowded and rough. Energies are electronic, with no zero-point energy unless they say so. The slab is Ir96, with its lowest 64 atoms held, in a cell of 1.03 nm² by 30 Å, with a dipole correction. Its k-mesh is 2×2 shifted for structures and 3×3 shifted for energies, which are extrapolated from a Gaussian smearing of 0.2 eV. Each energy had a search for lower electronic states. rev-vdW-DF2's also tested for a magnet, and the other methods have spin only where it found one. Wavenumbers are with the slab held still, so by the reduced mass the stretch of a bond to one of its atoms is too low, by up to about half where that atom is much the lighter. Reactants and products are each at their lowest found, and apart, from runs that aren't among those timed here. Atoms count as bonded within 1.22 times the sum of their covalent radii plus 0.1 Å, and hollows of different stacking aren't told apart.", "search": "The learned potential PET-MAD began 32 scans, and refined the lowest, which it also tried at 24 other places. Another learned potential climbed from 32 copies of the lowest tops. DFT tried 3 of the lowest paths, and a lower one may exist. Moves between sites and conformers are taken to be faster than the step. One calculator jumped between all these structures, which is the likely cause of any warning on its trajectory's energy.", "known_errors": ["Against 15 barriers of small molecules on Ru, Rh, Ir and NiAl, derived from measurements (three are those of functionals that match molecular beams, one of them RPBE), the mean absolute error was 0.41 eV (46% of the mean size) in rev-vdW-DF2, 0.50 (55%) in r²SCAN+rVV10, 0.35 (39%) in optB88-vdW and 0.16 (18%) in RPBE. On average rev-vdW-DF2 put the 7 from the gas 0.56 eV (77%) too low, the 5 splittings on the surface 0.29 eV (31%) too low and the 3 recombinations 0.28 eV (22%) too high. In rev-vdW-DF2, 29 differences between them of over 0.2 eV (0.87 on average) were 58% off, and 86% had the right sign. So rev-vdW-DF2 missed our pass mark (0.2 eV and 25%, with differences under 50% off and 85% right in sign). RPBE met it. Trends between faces are barely tested. No measured case had a halogen, a precursor or a large ligand, or was on Mo or a silicide.", "In all 26 whole reactions that were checked against tabulated enthalpies (of metal halides, carbonyls and RuO₄), all four methods put the way from the gaseous precursor to the film too far uphill, by a mean 1.6 to 1.9 eV a molecule (47% to 57% of the mean size). Their spread doesn't show this error, and how it's shared among the steps is unknown.", "A random 162 steps were searched again on PET-MAD alone, about three times as hard and from another seed. In rev-vdW-DF2 its top was over 0.1 eV lower (about 14% of a typical barrier) in 24, and that much higher in 11. Only 10 of the lower ones were converged saddles that lead to the products, and those were at most 0.5 eV lower.", "As a test of the program alone, VASP made r²SCAN+rVV10 single points on the same structures for 1099 steps of smaller fragments without spin. Its barriers differed from our DFT code's by a mean 0.004 eV (0.6% of their mean size), and by at most 0.03."], "outcome": "The top is a saddle that was converged on DFT's forces, with a negative curvature along its mode. DFT relaxations from its two sides gave the structures before and after it. Those could stop at 0.05 eV/Å, so either may be a shelf and no true minimum.", "top_above_the_reactants_eV": {"r²SCAN+rVV10": 1.29, "RPBE": 1.71}, "reaction_energy_eV": {"rev-vdW-DF2": -0.03, "r²SCAN+rVV10": -0.05, "optB88-vdW": 0.04, "RPBE": 0.49, "range": "0.54 eV, 354% of their mean size (0.09 eV without RPBE)", "signs": "differ"}, "rates": {"about": "By transition-state theory, at kT/h over the highest in free energy of the top and the two sides, with no tunnelling, diffusion or count of equivalent paths. Where two fragments meet, a constant is per site, and is to be multiplied by both coverages. The adsorbate's atoms vibrate harmonically on a rigid slab, with imaginary modes and those under 50 cm⁻¹ raised to that, which understates the entropy of what is loosely bound.", "°C": [200, 300, 400], "forward": {"rev-vdW-DF2_zero_point_change_to_the_top_eV": -0.08, "rev-vdW-DF2_prefactor_over_the_top_at_300_°C_per_s": "2.0e+12", "log10_rate_constant_per_s": {"rev-vdW-DF2": [0.7, 2.7, 4.2], "r²SCAN+rVV10": [-0.6, 1.7, 3.3], "optB88-vdW": [0.7, 2.7, 4.2], "RPBE": [-5.0, -2.0, 0.2], "range": [5.7, 4.7, 4.0], "range_without_RPBE": [1.3, 1.0, 0.9]}}, "backward": {"rev-vdW-DF2_zero_point_change_to_the_top_eV": -0.07, "rev-vdW-DF2_prefactor_over_the_top_at_300_°C_per_s": "1.2e+13", "log10_rate_constant_per_s": {"rev-vdW-DF2": [0.9, 3.1, 4.6], "r²SCAN+rVV10": [-0.5, 1.9, 3.6], "optB88-vdW": [1.7, 3.7, 5.1], "RPBE": [0.8, 3.0, 4.5], "range": [2.2, 1.8, 1.5], "range_without_RPBE": [2.2, 1.8, 1.5]}}}, "in_rev-vdW-DF2": {"apart": {"Ir(cyclo[C(CHCH3)CHCHCHCH])*": "Ir to 3 Ir; C to 1 Ir", "Ir*": "Ir to 3 Ir", "cyclo[C(CHCH3)CHCHCHCH]*": "C to 1 Ir (×5)"}, "along_the_path": {"before": {"eV_against_the_top_on_the_structures_mesh": -0.63, "parting_Ir1–C9_Å": 2.06, "bonded": "Ir to 3 Ir; C to 1 Ir (×4)"}, "top": {"eV_against_the_top_on_the_structures_mesh": 0.0, "parting_Ir1–C9_Å": 2.68, "bonded": "Ir to 3 Ir; C to 1 Ir (×4)"}, "after": {"eV_against_the_top_on_the_structures_mesh": -0.81, "parting_Ir1–C9_Å": 3.35, "bonded": "Ir to 3 Ir; C to 1 Ir (×5)"}}, "at_the_top": {"bonds_to_the_slab_Å": {"Ir1–Ir(s)": [2.41, 2.44, 2.62], "C6–Ir(s)": [2.15], "C8–Ir(s)": [2.33], "C13–Ir(s)": [2.21], "C15–Ir(s)": [2.12]}, "own_bonds_Å": {"C2–C6": 1.52, "C6–C8": 1.48, "C8–C9": 1.46, "C9–C11": 1.4, "C11–C13": 1.46, "C8–C15": 1.5, "C13–C15": 1.51}, "bader_charge_e": -0.26, "bader_charges_e": {"Ir1": -0.06, "C2": 0.02, "C6": -0.06, "C8": -0.07, "C9": -0.1, "C11": -0.04, "C13": -0.09, "C15": -0.09}, "work_function_eV": {"clean": 5.75, "with_it": 4.4}, "d_band_centre_of_the_bonded_atoms_when_clean_eV": -2.13, "largest_move_of_a_slab_atom_Å": 0.16, "wavenumbers_cm-1": "74i 57 80 105 127 160 173 214 229 275 293 337 444 484 569 581 614 699 764 777 826 871 884 900 926 958 997 1016 1031 1048 1130 1182 1205 1266 1306 1333 1347 1378 1413 1421 2877 2922 2939 2944 2996 3029 3036 3084", "structure_Å": "Ir1 0.00 0.00 1.89; C2 -2.36 4.25 2.98; H3 -3.20 4.96 2.91; H4 -2.11 4.12 4.05; H5 -2.72 3.28 2.59; C6 -1.16 4.76 2.22; H7 -0.84 5.75 2.59; C8 0.01 3.85 2.16; C9 0.15 2.53 2.77; H10 -0.68 2.00 3.26; C11 1.51 2.20 2.86; H12 1.93 1.35 3.40; C13 2.31 3.24 2.22; H14 3.31 3.42 2.64; C15 1.39 4.42 2.04; H16 1.59 5.29 2.68; Ir(s) -0.04 -1.95 0.13; Ir(s) -1.55 0.43 0.05; Ir(s) 1.46 0.40 0.01; Ir(s) -1.44 5.14 0.12; Ir(s) -0.10 2.78 0.10; Ir(s) 2.71 2.78 0.09; Ir(s) 1.36 5.15 0.05"}}, "run_times": ["a search for a fragment's poses with the learned potential PET-MAD (112 atoms): 1,034 s on 16 vCPUs (AMD EPYC).", "a search for a step's saddles with the learned potential PET-MAD (112 atoms): 2,083 s on 16 vCPUs (AMD EPYC).", "rev-vdW-DF2 search for a saddle and its ends in our DFT code, with the learned potential PET-MAD choosing the steps (112 atoms): 2,816 s on 16 vCPUs (AMD EPYC).", "rev-vdW-DF2 relaxation of a slab in our DFT code (96 atoms): 58 s on 16 vCPUs (AMD EPYC).", "rev-vdW-DF2 single point on a slab in our DFT code, with a search for lower electronic states, 3 runs (96 to 112 atoms): 37 to 709 s each on 16 vCPUs (AMD EPYC).", "r²SCAN+rVV10 single point on a slab in our DFT code, with a search for lower electronic states, 2 runs (96 to 112 atoms): 276 to 375 s each on 16 vCPUs (AMD EPYC).", "optB88-vdW single point on a slab in our DFT code, with a search for lower electronic states, 2 runs (96 to 112 atoms): 70 to 90 s each on 16 vCPUs (AMD EPYC).", "RPBE single point on a slab in our DFT code, with a search for lower electronic states, 2 runs (96 to 112 atoms): 52 to 99 s each on 16 vCPUs (AMD EPYC).", "searches for saddles and their ends with a learned potential, and not DFT (112 atoms): 10 s on one shared H100.", "rev-vdW-DF2 force constants of an adsorbate by finite differences in our DFT code, 3 runs (112 atoms): 900 to 1,068 s each on 16 vCPUs (AMD EPYC)."]}